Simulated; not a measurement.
{"formula": "ScNiPtSn", "space_group": "F-43m", "property": "plasma frequency and Fermi velocity", "method": {"name": "r²SCAN", "program": "The DFT code and BoltzTraP2 26.3.1", "known_error": "In our tests on 28 metals, its plasma frequencies missed the measured ones by 13% in the median and were mostly too high, most of all in the magnets Fe and FeSn, at 1.7 and 2.6 times the measured."}, "notes": ["BoltzTraP2 interpolated the bands from 120 irreducible k-points. The sums over the Fermi surface are at 300 K, without spin–orbit coupling. The plasma frequency is Drude's, unscreened. All electrons are taken to have one mean free path λ, which isn't calculated. Correlations that make electrons heavier are left out."], "structure": {"cell": {"a": 6.409}, "sites": [["Sc", "4a", 0, 0, 0], ["Ni", "4c", 0.25, 0.25, 0.25], ["Pt", "4d", 0.75, 0.75, 0.75], ["Sn", "4b", 0.5, 0.5, 0.5]], "relaxed_in": "r²SCAN", "starting_structure": "a calculated one from the Open Quantum Materials Database"}, "values": {"plasma_frequency_eV": 4.67, "rms_fermi_velocity_1e5_m_per_s": 5.06, "resistivity_times_mean_free_path_1e-16_ohm_m2": 11.9}, "ground_state": {"method": "r²SCAN", "program": "dft", "energy_above_hull_meV_per_atom": 96, "magnetic_order": "none"}, "notes_on_the_results": {"notes": ["On their own k-mesh, these sums have 0.54 states per eV and atom at the Fermi level."]}, "run_times": {"this_property": ["r²SCAN single point with band energies, 3 runs (4 atoms, 9×9×9 k-mesh): from 8 s (bands at 47 k-points) to 17 s (bands at 320 k-points) on 4 vCPUs (AMD EPYC), summing to 35 s.", "BoltzTraP2, band interpolation and Boltzmann transport, 2 runs (4 atoms, 4 bands): 6 s (47 irreducible k-points) and 7 s (120 irreducible k-points) on 4 vCPUs (AMD EPYC).", "Together these used 3.2 vCPU-minutes."]}}